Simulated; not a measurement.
{"property": "capture of carriers at a defect's level", "host": "β-Ga₂O₃", "formula": "Ga2O3", "space_group": "C2/m", "defect": "Ag on a site of Ga", "symbol": "Ag_Ga", "level": "(+2/+1)", "lies_on": "site 2 of Ga's 2 kinds (6 O at a mean 2.00 Å in the crystal)", "series": ["Capture at the levels of Ag_Ga in β-Ga₂O₃", "Capture at the (+2/+1) level of Ag_Ga in β-Ga₂O₃, alone and with a neighbouring defect", "Capture at the (+2/+1) level of defects on a site of Ga in β-Ga₂O₃", "Capture at the (+2/+1) level of Ag on a cation's site, in several hosts"], "method": "Every value is calculated by DFT, and not measured, in our plane-wave PAW DFT code. Each is under its method's name: the screened hybrid HSE06; DD-r²SCAN, which is r²SCAN with a share of 1/ε∞ = 0.265 of unscreened exact exchange; the middle-range hybrid HISS; or plain r²SCAN, whose gap is too narrow. The cell has 170 sites, on r²SCAN's lattice, with one mean-value k-point and smooth cutoffs centred on 510 eV (HSE06 and HISS) and 540 eV (DD-r²SCAN and r²SCAN). Each charge's start came from a search of many sites, shapes and spins in r²SCAN and HSE06. HSE06 relaxed those starts. To find two states that a downhill path joins, one charge's structure is then given the other charge and relaxed. Each method relaxed both states at those spins, and followed each along the line through the minima, with closed shells kept unpolarised. Lower electronic states were searched for at both minima's structures, and not at the other points. The points take a looser SCF tolerance than the default, which moved a test's energy by under 0.2 meV. Where the carrier leaves its orbital on the defect, the difference of the two curves is extended as a straight line. Levels have Kumagai and Oba's correction (Phys. Rev. B 89, 195205), and count from that method's own band edges. The ions beyond the cell are added, as a second vibration that a point charge displaces, to the relaxation energies, Huang–Rhys factors, light, barriers and cross-sections. Cross-sections follow Alkauskas, Yan and Van de Walle (Phys. Rev. B 90, 075202), on each method's anharmonic curves. All take HSE06's electron–phonon coupling with the bands within 26 meV of the edge, uncorrected for the cell's charge, and a point charge's Sommerfeld factor at HSE06's harmonic mean mass. That analysis is by our own code. There is no spin–orbit coupling, dispersion term, vibrational entropy or narrowing of the gap by vibrations.", "lab_check": {"result": "This kind missed most of the marks that were set before it was compared with measurements. Only its levels passed. The figures are HSE06's, mostly for Si, Ge and GaN, and no gate oxide or silicon nitride was checked.", "levels": "Passed in HSE06 and DD-r²SCAN, and missed in the other two. 55 of 57 were found, and missed by 0.13 eV on average (10% of the gap), and by up to 0.67. DD-r²SCAN's missed by 0.13, HISS's by 0.18 and r²SCAN's by 0.28. Differences within a host missed by 0.14 eV, which is 90% of their mean size, though those over 0.2 eV had the right sign in 93% of pairs. The only three in oxides (Ga₂O₃ and ZnO) were all about 0.4 eV too shallow (34 to 71% of their depth). HSE06's gaps of GaN and AlN are 8% too narrow, and the other hybrids' 5 to 16% too wide. Oxides' gaps may be further off.", "relaxation_energies": "Missed. 20 were too large by 0.17 eV on average (53% of the measured mean), as an offset and not a factor, and the other hybrids' were larger still. In GaN about 0.07 eV of that comes from how the measured ones are defined. Changes within a host were good to 28%, and those over 0.1 eV had the right sign in 96% of pairs. Ten phonon energies were 37% too low, largely as they leave out the ions beyond the cell.", "light": "Missed. All 16 energies were too low, by 0.45 eV on average (17%; DD-r²SCAN's missed by 12% and HISS's by 11%) and by up to 1.3 in ZnO, though changes over 0.2 eV within a host all had the right sign. Ten widths in GaN were within 11% on average, but their order was unreliable.", "cross_sections": "Missed badly. 30 of 44 got a value. The 16 that release under three times their relaxation energy were off by a median factor of 10, and by up to 10⁵. The other 14 were off by a median factor of about 6,000, and by up to 10¹⁰ or more, nearly all too low, as were all 7 at attractive centres.", "barriers": "Missed. The cross-sections' own had a value for only 11, which missed by 0.02 eV on average, or as much as their size. Of the 16 classical barriers on the curves, 8 were under 0.1 eV, and the rest were 0.12 to 2.3 eV. So a high barrier or a small cross-section here doesn't show that the real capture is slow."}, "known_error": "A random sample, of 69 levels of 25 defects, was repeated in HSE06 in a cell about twice as large, at one k-point. In gaps over 2 eV the levels moved by 0.3% of the gap on average, the relaxation energies by 1.5% of their mean and the barriers by 5% of theirs. In narrower gaps those were 1.3%, 7% and 27%, the last mostly in a few cases. Cross-sections typically moved under twofold, but at worst by over 10⁵ (in Ge). By the later, fuller set of those repeats, about one in nine distances between the minima, and one in seven Huang–Rhys factors, moved by 10% or more. Searching 26 crossings in all coordinates changed their barriers by about 20% of their mean, and lowered 5 by over 0.1 eV. In a small cell, VASP's HSE06 repeated 172 sums of the two relaxation energies to 0.3% of their mean in the wider gaps, and to 0.5% in the narrower. In one more it ended in another electronic state, and was 55% higher. A barrier that rests on an extended curve is rough. Searching 47 defects again, with three times the random moves, found a state that was over 0.1 eV lower at 5 of their 154 stable charges (3%), all in oxides.", "definitions": "Q is the mass-weighted distance along the straight line from the higher charge's minimum (x = 0) to the lower's (x = 1). A charge's relaxation energy is its energy at the other's structure above its own minimum. Its phonon energy is from the cell's curvature along Q about that minimum, and its Huang–Rhys factor counts the phonons in its relaxation. A barrier on the curves is the least classical energy at which the two states meet, with the carrier at its band's edge. Tunnelling or a crossing off the line can make a real activation energy far lower, and a repulsive centre's field adds to it. Marcus's is (released − λ)²/4λ, for the mean relaxation energy λ, where the two are within twofold. A capture is inverted if it releases more than the final charge's relaxation energy. Light's energies are vertical ones, between the level and that band's edge. They're given where they lie in the gap and both charges keep the carrier on the defect, and don't show that it glows. A width is at half height, for a Gaussian. It takes one vibration along the line for all those in the cell, and so is narrower than they would give wherever soft and stiff ones both take part. A cross-section is for direct capture by many phonons alone, into one final structure, and is the coefficient over √(3kT/m), with the density-of-states mass. It leaves out capture through excited or hydrogen-like states, other vibrations, Auger capture and light, so a real one can be far larger. The carrier is taken to be in its band, though many oxides trap holes by themselves. A host's atom between the sites, with an empty site beside it, has sometimes just swung aside by about 1 Å, with its bonds whole. A small v is a vacancy.", "notes_with_values_in_HSE06_unless_they_name_another_method": ["In this host HSE06 traps a hole with no defect, about 0.24 eV from its band's edge. So a defect binds one only by as much as its level is deeper than that.", "Some of these results are doubtful; see the notes after them."], "band_gap_eV": {"HSE06": 4.21, "DD-r²SCAN": 5.54, "HISS": 5.39, "r²SCAN": 3.02}, "level_above_valence_band_eV": {"HSE06": 0.35, "DD-r²SCAN": 0.8, "HISS": 0.65, "r²SCAN": -0.14}, "distance_between_the_minima_u½Å": {"HSE06": 1.9, "DD-r²SCAN": 2.04, "HISS": 2.15, "r²SCAN": 1.62}, "longest_move_of_an_atom_Å": {"HSE06": 0.21, "DD-r²SCAN": 0.22, "HISS": 0.23, "r²SCAN": 0.17}, "part_of_each_relaxation_energy_from_ions_beyond_the_cell_eV": 0.3, "states": [{"charge": 2, "net_spin_μB": 0, "structure_in_HSE06": "One Ag lies on a 6-fold site of Ga, with 6 O at 1.97 to 2.02 Å.", "relaxation_is_a_rough_one_from_an_extended_curve_in": "r²SCAN", "relaxation_energy_eV": {"HSE06": 0.89, "DD-r²SCAN": 1.01, "HISS": 1.12, "r²SCAN": 0.58}, "phonon_energy_meV": {"HSE06": 42, "DD-r²SCAN": 43, "HISS": 44, "r²SCAN": 35}, "Huang_Rhys_factor": {"HSE06": 18.0, "DD-r²SCAN": 20.0, "HISS": 22.0, "r²SCAN": 12.0}}, {"charge": 1, "net_spin_μB": 1, "structure_in_HSE06": "One Ag lies on a 6-fold site of Ga, with 6 O at 1.98 to 2.22 Å.", "relaxation_energy_eV": {"HSE06": 0.98, "DD-r²SCAN": 1.06, "HISS": 1.13, "r²SCAN": 0.73}, "phonon_energy_meV": {"HSE06": 37, "DD-r²SCAN": 36, "HISS": 34, "r²SCAN": 36}, "Huang_Rhys_factor": {"HSE06": 22.0, "DD-r²SCAN": 25.0, "HISS": 28.0, "r²SCAN": 16.0}}], "electron_capture": {"reaction": "Ag_Ga(+2) + e⁻ → Ag_Ga(+1)", "centre": "attractive", "energy_released_eV": {"HSE06": 3.86, "DD-r²SCAN": 4.74, "HISS": 4.74, "r²SCAN": 3.17}, "barrier_rests_on_an_extended_curve_in": "HSE06, DD-r²SCAN, HISS and r²SCAN", "barrier_on_the_curves_eV": {"HSE06": "over 2.5", "DD-r²SCAN": "over 2.5", "HISS": "over 2.5", "r²SCAN": "over 2.5"}, "Marcus's_barrier_eV": {"HSE06": 2.28, "DD-r²SCAN": "over 2.5", "HISS": "over 2.5", "r²SCAN": 2.4}, "emitted_light_eV": {"HSE06": 2.87, "DD-r²SCAN": 3.68, "HISS": 3.62, "r²SCAN": 2.44}, "its_width_at_0_K_eV": {"HSE06": 0.5, "DD-r²SCAN": 0.52, "HISS": 0.52, "r²SCAN": 0.46}, "doubts_on_the_cross_section": "In HSE06 the capture releases over three times its relaxation energy, where one vibration gives far too little, and other routes usually take over. An attractive centre often captures much faster through its hydrogen-like states.", "direct_multiphonon_cross_section_at_300_K_cm²": {"HSE06": "under 1e-24", "DD-r²SCAN": "under 1e-24", "HISS": "under 1e-24", "r²SCAN": "under 1e-24"}, "in_HSE06": {"coupling_eV_per_u½Å": 0.03, "coupling_taken_at": "Ag_Ga(+1)", "Sommerfeld_factor_at_300_K": 15.0}}, "hole_capture": {"reaction": "Ag_Ga(+1) + h⁺ → Ag_Ga(+2)", "centre": "repulsive", "energy_released_eV": {"HSE06": 0.35, "DD-r²SCAN": 0.8, "HISS": 0.65, "r²SCAN": -0.14}, "barrier_on_the_curves_eV": {"HSE06": 0.09, "DD-r²SCAN": 0.01, "HISS": 0.05}, "Marcus's_barrier_eV": {"HSE06": 0.09, "DD-r²SCAN": 0.01, "HISS": 0.05, "r²SCAN": 0.24}, "absorbed_light_that_frees_the_carrier_eV": {"HSE06": 1.33, "DD-r²SCAN": 1.86, "HISS": 1.77, "r²SCAN": 0.59}, "doubts_on_the_cross_section": "With the coupling at Ag_Ga(+1) instead, HSE06 gives 2.7e-20 cm². A point charge overstates the repulsion of so heavy or weakly screened a carrier.", "direct_multiphonon_cross_section_at_300_K_cm²": {"HSE06": 2.3e-21, "DD-r²SCAN": 5e-20, "HISS": 1.2e-20, "r²SCAN": 2e-24}, "its_range_among_the_hybrids_in_decades": 1.3, "in_HSE06": {"coupling_eV_per_u½Å": 0.018, "coupling_taken_at": "Ag_Ga(+2)", "Sommerfeld_factor_at_300_K": 1.4e-05, "coefficient_at_300_K_cm³_per_s": 1.4e-14, "cross_section_cm²": {"150 K": 3.2e-23, "450 K": 1.9e-20}, "its_activation_energy_near_300_K_eV": 0.15}}, "agreement_between_methods": {"the_level_lies": {"in the gap's lower half": "HSE06, DD-r²SCAN and HISS", "outside the gap": "r²SCAN"}, "the_lower_barrier_on_the_curves_is": {"the hole's": "HSE06, DD-r²SCAN, HISS and r²SCAN"}, "the_electron's_capture_is": {"inverted": "HSE06, DD-r²SCAN, HISS and r²SCAN"}, "the_hole's_capture_is": {"not inverted": "HSE06, DD-r²SCAN, HISS and r²SCAN"}, "range_of_λ_among_the_hybrids_as_percent_of_its_mean": 18}, "atoms_in_HSE06": {"orbital_that_takes_the_carrier": "By Löwdin's projections at x = 0.5 and one k-point, which can make like atoms differ, it has 26% on Ag1 (mostly d), 24% on O3 (mostly p), 18% on O5 (mostly p), 7% on O4 (mostly p) and 6% on O6 (mostly p), and 2% on the half of the atoms that is furthest from the defect.", "bonds_and_near_distances_that_change_most_Å_from_+2_to_+1": ["O5–Ag1 2.014 → 2.219", "O3–Ag1 1.981 → 2.152", "Ga2–O5 2.147 → 2.043", "Ga3–O5 2.086 → 1.991", "Ga1–O3 2.019 → 1.945", "Ga4–O5 1.938 → 1.869"], "columns": "atom | place at x = 0, in Å from the defect's middle | move to x = 1, in Å | moments at x = 0 and 1, in μB | Bader charges likewise", "nearest_atoms": ["Ag1 | 0.00 0.00 0.00 | 0.00 0.01 -0.02 | 0.00 0.30 | 1.63 1.47", "O1 | -1.92 0.00 -0.45 | -0.01 0.01 -0.02 | 0.00 0.01 | -1.12 -1.17", "O2 | 1.89 0.00 0.56 | 0.00 0.00 0.02 | 0.00 0.03 | -1.08 -1.13", "O3 | 0.34 1.52 -1.22 | 0.10 0.16 -0.09 | 0.00 0.33 | -1.05 -1.12", "O4 | 0.35 -1.52 -1.22 | 0.00 -0.03 0.00 | 0.00 0.05 | -1.05 -1.11", "O5 | -0.16 -1.50 1.33 | 0.02 -0.16 0.10 | 0.00 0.16 | -1.11 -1.25", "O6 | -0.17 1.50 1.33 | 0.01 0.04 -0.01 | 0.00 0.04 | -1.11 -1.17", "Ga1 | 0.00 3.13 -0.05 | 0.01 0.00 -0.03 | 0.00 0.00 | 2.05 2.05", "Ga2 | 0.00 -3.13 -0.06 | -0.01 0.03 0.04 | 0.00 0.00 | 2.05 2.06", "Ga3 | 1.78 -1.57 2.07 | -0.05 -0.01 0.01 | 0.00 0.00 | 2.05 2.05", "Ga4 | -1.56 -1.51 2.68 | 0.03 -0.03 0.00 | 0.00 0.00 | 1.98 1.98", "O7 | 1.36 -3.05 3.18 | 0.04 -0.03 0.03 | 0.00 0.01 | -1.33 -1.34"]}, "curves_in_HSE06": {"columns": "x | Q in u½Å | the cell's energy in eV above its own minimum, of Ag_Ga(+2) | of Ag_Ga(+1). Brackets mark a point that the curve leaves out, as one charge's electrons are changing their state there or before it, and a dash one that wasn't obtained.", "points": ["-1.51 | -2.87 | 2.645 | –", "-1.17 | -2.22 | 1.438 | –", "-0.82 | -1.55 | 0.636 | –", "-0.45 | -0.85 | 0.172 | (1.155)", "0.00 | 0.00 | 0.000 | 0.688", "0.25 | 0.47 | 0.045 | 0.381", "0.50 | 0.95 | 0.170 | 0.163", "0.75 | 1.42 | 0.358 | 0.039", "1.00 | 1.90 | 0.591 | 0.000", "1.47 | 2.78 | (1.079) | 0.123", "2.05 | 3.88 | (1.684) | 0.565", "2.71 | 5.13 | – | 1.357", "3.47 | 6.59 | – | 2.570"]}, "host_crystal": {"primitive_cell_Å": ["0.0000 3.0398 0.0000", "-1.3888 0.0000 5.6410", "6.1283 -1.5199 0.0022"], "supercell_matrix": [[-2, -2, -1], [-4, 1, 0], [1, -1, -2]], "nearest_image_Å": 12.6, "means_over_directions_in_r²SCAN": {"optical_permittivity": 3.78, "static_permittivity": 11.0, "mean_longitudinal_optical_phonon_meV": 80}, "masses_of_one_band_and_valley_in_HSE06": {"electron": {"density_of_states": 0.27, "harmonic_mean": 0.27}, "hole": {"density_of_states": 3.7, "harmonic_mean": 3.6}}}, "notes_on_the_results": {"notes_with_values_in_HSE06_unless_they_name_another_method": ["At the other charge's structure Ag_Ga(+2) has a lower electronic state than the one whose values are given: by 0.20 eV in DD-r²SCAN (net spin 0 μB) and 0.22 eV in HISS (net spin 0 μB).", "In r²SCAN the level lies outside the gap, so one of the two charges would give up its carrier to a band."]}, "run_times": ["HSE06 relaxation and search for lower electronic states in our DFT code, 3 runs (170 atoms): 26 to 41 s each on one H100.", "HSE06 in our DFT code: both charges' relaxations, the points of both curves, and the searches for lower electronic states (170 atoms): 209 s on one H100.", "HSE06 relaxation of the perfect supercell, and band edges in the primitive cell, in our DFT code (170 atoms): 19 s on one H200.", "HSE06 electron–phonon couplings with the band edges in our DFT code (170 atoms): 173 s on one H100.", "DD-r²SCAN in our DFT code: both charges' relaxations, the points of both curves, and the searches for lower electronic states (170 atoms): 324 s on one H100.", "DD-r²SCAN relaxation of the perfect supercell, and band edges in the primitive cell, in our DFT code (170 atoms): 17 s on one H200.", "HISS in our DFT code: both charges' relaxations, the points of both curves, and the searches for lower electronic states (170 atoms): 325 s on one H100.", "HISS relaxation of the perfect supercell, and band edges in the primitive cell, in our DFT code (170 atoms): 51 s on one H200.", "r²SCAN in our DFT code: both charges' relaxations, the points of both curves, and the searches for lower electronic states (170 atoms): 798 s on 32 vCPUs (AMD EPYC).", "r²SCAN relaxation of the perfect supercell, and band edges in the primitive cell, in our DFT code (170 atoms): 20 s on 32 vCPUs (AMD EPYC)."]}